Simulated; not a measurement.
{"material": "amorphous Ta₅₃Bi₄₇ oxide", "nominal_atomic_percent": {"Bi": 15.51, "O": 67.0, "Ta": 17.49}, "how_its_cells_were_made": "The learned potential PET-MAD-S 1.6 cooled 6 melts of about 101 atoms (starting temperature 4100 to 4500 K) at 91 to 99 K/ps, with its pressure corrected to DFT's, to 45% of their starting temperature, and then to 300 K in a few ps. VASP, in r²SCAN+rVV10 without spin, then relaxed each glass's atoms and volume at 0 K. Springs kept the hot anions from pairing. So fast a quench leaves more disorder than a real glass has, and the composition may really crystallise or unmix.", "cell": "Number 4 of 6. One cell's values scatter about the glass's.", "atoms_in_the_cell": {"Bi": 16, "O": 69, "Ta": 18}, "structure": {"method": "A learned potential's quench, last relaxed in r²SCAN+rVV10 by our DFT code.", "cubic_cell_side_angstrom": 11.536, "positions_angstrom": {"Bi": [[5.49, 0.31, 0.89], [2.84, 2.19, 10.99], [10.08, 2.2, 6.25], [1.86, 8.48, 8.45], [3.07, 2.99, 6.62], [3.69, 5.72, 9.13], [0.99, 2.28, 3.19], [8.16, 1.54, 9.94], [8.17, 1.37, 2.67], [2.24, 9.38, 4.68], [4.45, 5.39, 1.77], [10.1, 9.93, 7.46], [11.06, 7.24, 11.11], [8.46, 9.76, 0.64], [6.74, 4.34, 4.29], [5.87, 9.01, 3.15]], "O": [[9.77, 10.93, 10.56], [3.68, 11.13, 3.32], [7.9, 8.53, 2.5], [1.99, 0.23, 9.77], [9.49, 3.11, 1.2], [10.19, 8.39, 1.22], [0.76, 3.48, 1.39], [2.77, 4.97, 5.26], [10.52, 1.52, 3.58], [9.79, 8.1, 6.5], [7.99, 10.02, 6.47], [1.17, 1.56, 6.58], [5.43, 3.77, 6.44], [8.7, 6.79, 4.47], [0.9, 11.21, 3.34], [6.88, 4.62, 2.11], [0.0, 1.42, 11.33], [6.23, 0.2, 8.14], [4.64, 3.17, 0.39], [7.42, 7.85, 8.0], [4.18, 3.59, 9.34], [3.41, 1.11, 7.75], [2.63, 1.01, 1.3], [10.44, 11.19, 5.67], [6.01, 9.79, 0.79], [7.26, 5.39, 11.0], [7.21, 3.0, 11.46], [8.74, 0.98, 7.6], [11.32, 6.38, 8.95], [7.6, 0.46, 0.58], [7.12, 5.91, 6.34], [3.3, 7.86, 10.18], [5.93, 5.52, 8.89], [6.29, 0.03, 3.01], [1.9, 7.21, 5.13], [11.31, 6.64, 3.31], [2.12, 8.97, 2.68], [3.49, 9.95, 0.54], [4.74, 7.53, 1.48], [5.67, 2.55, 3.59], [4.17, 6.75, 7.14], [9.13, 7.66, 10.3], [0.54, 4.0, 10.07], [6.77, 3.07, 8.98], [10.9, 3.9, 7.39], [0.83, 10.01, 7.08], [3.32, 1.94, 4.84], [0.43, 4.02, 4.32], [4.61, 5.59, 11.09], [10.45, 9.12, 3.83], [6.68, 8.46, 5.05], [4.99, 9.93, 9.9], [0.43, 9.27, 9.8], [4.58, 1.03, 10.31], [8.07, 1.03, 4.95], [9.22, 11.06, 2.45], [5.52, 0.24, 5.69], [5.18, 5.8, 4.13], [11.37, 0.37, 8.62], [9.73, 2.93, 9.88], [2.35, 5.61, 2.55], [10.05, 5.11, 11.17], [9.11, 5.98, 1.87], [6.32, 7.82, 10.59], [8.59, 5.32, 8.64], [0.7, 10.49, 0.66], [4.09, 8.33, 4.68], [3.12, 10.21, 7.97], [8.24, 3.41, 6.51]], "Ta": [[11.08, 3.24, 11.52], [3.88, 6.55, 5.37], [9.59, 7.53, 2.96], [8.33, 4.62, 0.86], [5.75, 3.95, 10.54], [4.8, 0.94, 4.15], [1.56, 0.18, 7.79], [0.06, 11.19, 10.5], [10.48, 4.72, 8.97], [6.93, 4.32, 7.46], [2.24, 10.65, 1.72], [7.96, 7.66, 6.08], [4.71, 8.53, 11.32], [4.54, 11.37, 8.84], [7.59, 6.87, 9.55], [10.63, 10.99, 3.83], [1.23, 5.69, 3.98], [7.37, 0.19, 6.49]]}}, "density": {"method": "The volume that VASP's r²SCAN+rVV10 gave after the learned potential's quench.", "known_error": "It was 4% from the measured density (root mean square) in 45 oxide glasses and dense films.", "g_per_cm3": 8.33}, "thermal_conductivity": {"method": "Calculated by the harmonic theory of Allen and Feldman, in r²SCAN+rVV10 without spin, by our plane-wave PAW DFT code. That relaxed the cell's atoms again at its volume, to 0.003 eV/Å, and found its force constants by perturbation theory, at 500 eV and Γ. They were interpolated to 4×4×4 wavevectors, with the long-ranged forces of the Born charges. A mode's diffusivity sums its couplings to the others by the heat flux, and we gave that sum's delta function a Gaussian's standard deviation of 0.92 meV, which is four spacings of the lower half of the modes. The modes have Bose–Einstein statistics, and the structure is frozen at every temperature. Anharmonicity, the long free paths of sound waves, any electrons' heat and a film's interfaces are left out.", "known_error": "It usually reads low, and it failed its check on films. For about 55 bulk oxide glasses at room temperature, it gave a median 0.8 of the measured value, and 0.65 to 1.1 for eight in ten. About a quarter of those were measured as diffusivities, which we multiplied by our own heat capacities. For 19 oxide and nitride films the median was 0.8 too, but that range was 0.5 to 1.6, and it predicted the changes between one laboratory's films no better than assuming none. In–Zn and In–Ga–Zn oxides read 0.45 to 0.75, and no oxide of Hf or Zr could be checked. Other temperatures are nearly unchecked, and the cold values can be much lower still, as Si₃N₄'s was at 100 K.", "at_300_k_w_per_m_k": 0.623, "along_x_y_and_z_at_300_k_w_per_m_k": [0.604, 0.632, 0.633], "by_temperature_w_per_m_k": {"100 K": 0.329, "150 K": 0.441, "200 K": 0.522, "250 K": 0.581, "300 K": 0.623, "400 K": 0.677, "500 K": 0.707, "600 K": 0.725}}, "dielectric_response": {"method": "Perturbation theory in r²SCAN+rVV10 by our DFT code, on a shifted 2×2×2 mesh, with the ions' part from the harmonic modes at Γ. One soft mode can dominate that part in a cell.", "known_error": "These weren't themselves checked against measurements. In 356 oxide cells both constants were a median 2% above those of a method in VASP, whose static constant erred by about 25% against measured oxides. That one was 1.6 to 1.8 times too high for five of nine films with much La or Zr, and only 0.4 to 0.6 of the four highest measured constants, those of Nb₂O₅, SrTa₂O₆, LaLuO₃ and a bismuth borate.", "electronic_dielectric_constant": 4.87, "static_dielectric_constant": 33.8, "mean_born_charges_e": {"Bi": 4.46, "O": -2.63, "Ta": 6.13}}, "run_times": ["r²SCAN+rVV10 relaxation, perturbation theory with a field and Allen–Feldman sums in our DFT code (103 atoms): 868 s on 16 vCPUs (AMD EPYC)."]}